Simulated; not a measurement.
{"formula": "CaPd4Sb2", "space_group": "P4_2/mnm", "property": "electric field gradients and quadrupole couplings", "method": {"name": "r²SCAN", "program": "our DFT code", "known_error": "In our tests on 74 crystals, 83 quadrupole couplings of various elements lay typically 10% from the measured ones, and within 25% four times in five, though small ones can be far off."}, "notes": ["The gradients are for atoms at rest. Vzz is the tensor's principal value of largest size. A coupling is the size of eQVzz/h, for the isotope's tabulated quadrupole moment Q (Stone, IAEA, INDC(NDS)-0833, 2021).", "Spin–orbit coupling is left out, which can move the gradients at and beside Sb. In our tests it moved some heavy elements' by next to nothing, and Bi's in Bi₂Se₃ by over half.", "The gradient at Pd is what is left of large parts that cancel. In our repeats of gradients over 0.3 × 10²¹ V/m² that passed our other checks, our DFT code's and VASP's sizes differed by over a quarter at 3 of 36 sites of Pd and 12 of 55 of Pt."], "caution": "Some of these results are doubtful; see the notes after them.", "structure": {"cell": {"a": 8.085, "c": 4.183}, "sites": [["Ca", "2a", 0, 0, 0], ["Pd", "8i", 0.1556, 0.5871, 0], ["Sb", "4f", 0.2795, 0.2795, 0]], "relaxed_in": "r²SCAN", "starting_structure": "a calculated one from the Alexandria database"}, "values": {"sites": {"Ca": {"Vzz_1e21_V_per_m2": -0.91, "asymmetry": 0.12, "isotope": "43Ca", "quadrupole_coupling_size_MHz": 0.901, "highest_NQR_line_MHz": 0.193}, "Pd": {"Vzz_1e21_V_per_m2": -2.66, "asymmetry": 0.24, "isotope": "105Pd", "quadrupole_coupling_size_MHz": 42.5, "highest_NQR_line_MHz": 12.6}, "Sb": {"Vzz_1e21_V_per_m2": 8.56, "asymmetry": 0.94, "Vzz_axis": "at right angles to c", "isotope": "121Sb", "quadrupole_coupling_size_MHz": 112, "highest_NQR_line_MHz": 30.0}}}, "ground_state": {"method": "r²SCAN", "program": "our DFT code", "energy_above_hull_meV_per_atom": 27, "magnetic_order": "none"}, "notes_on_the_results": {"notes": ["By Löwdin's projections, Sb's p orbital along the axis of Vzz holds 1.11 electrons, and the two across it 1.23 each on average. These counts move charge from anions to cations, so they compare only between sites with like neighbours, and to about 0.03 electron. In our tests an imbalance of under 0.2 electron followed the gradient poorly.", "At Ca and Pd, a coarser mesh of k-points may change the gradient by up to a quarter, or by 0.04 × 10²¹ V/m² where it is small.", "Where the asymmetry is near 1, Vzz's sign and axis say little."]}, "run_times": {"this_property": ["Our DFT code, r²SCAN single point with electric field gradients (14 atoms, 704 k-points): 19 s on 16 vCPUs (AMD EPYC).", "Our DFT code, r²SCAN single point with electric field gradients (14 atoms, 350 k-points): 32 s on 4 vCPUs (AMD EPYC).", "Our DFT code, r²SCAN single point (14 atoms, 350 k-points): 47 s on 4 vCPUs (AMD EPYC).", "Together these used 10 vCPU-minutes."]}}